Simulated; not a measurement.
{"formula": "Ti2V2Ga3", "space_group": "Cmmm", "property": "plasma frequency and Fermi velocity", "method": {"name": "r²SCAN", "program": "The DFT code and BoltzTraP2 26.3.1", "known_error": "In our tests on 28 metals, its plasma frequencies missed the measured ones by 13% in the median and were mostly too high, most of all in the magnets Fe and FeSn, at 1.7 and 2.6 times the measured."}, "notes": ["BoltzTraP2 interpolated the bands from 897 irreducible k-points. The sums over the Fermi surface are at 300 K, without spin–orbit coupling. The plasma frequency is Drude's, unscreened. All electrons are taken to have one mean free path λ, which isn't calculated. Correlations that make electrons heavier are left out.", "These are the figures of the magnetic order that is given, and can change much with that order."], "caution": "The crystal's structure or ground state is in some doubt; see the notes after the results.", "values": {"plasma_frequency_eV": 3.84, "rms_fermi_velocity_1e5_m_per_s": 3.42, "resistivity_times_mean_free_path_1e-16_ohm_m2": 12.3, "lowest_plasma_frequency_eV": 3.03, "highest_plasma_frequency_eV": 4.73, "resistivity_times_mean_free_path_along_best_axis_1e-16_ohm_m2": 9.28, "resistivity_times_mean_free_path_along_worst_axis_1e-16_ohm_m2": 17.0, "spin_polarisation_of_current_percent": -6}, "structure": {"cell": {"a": 4.158, "b": 18.566, "c": 2.661}, "sites": [["Ti", "4i", 0, 0.0733, 0], ["V", "4i", 0, 0.2139, 0], ["Ga", "2c", 0.5, 0, 0.5], ["Ga", "4j", 0, 0.3457, 0.5]], "relaxed_in": "r²SCAN", "starting_structure": "a calculated one from the Alexandria database"}, "ground_state": {"method": "r²SCAN", "program": "dft", "energy_above_hull_meV_per_atom": 96, "magnetic_order": "ferromagnetic", "kind_of_order_is_decided_in_this_method": false}, "notes_on_the_results": {"notes": ["The plasma frequency is 4.73 eV along c, 3.57 along a and 3.03 along b, with a root mean square of 3.84.", "The resistivity times λ is 9.28 × 10⁻¹⁶ Ω m² along c, 13.1 along a and 17.0 along b, with a harmonic mean of 12.3.", "The mean plasma frequency is 2.63 eV for the majority spin and 2.80 eV for the minority spin, which add in squares. In these sums the two spins have 0.37 and 0.34 states per eV and atom, with root-mean-square velocities of 3.25 and 3.60 × 10⁵ m/s. With one relaxation time, the current's spin polarisation is 6%, in favour of the minority spin.", "The remaining notes are on the crystal's structure and ground state.", "The magnetic order is undecided, since the lowest states are too close to rank with confidence. DFT often gives a metal weak moments that the real one lacks, so this one's may not be real."]}, "run_times": {"this_property": ["r²SCAN single point with band energies, 5 runs (7 atoms, 864 k-points, spin-polarised): from 15 s (bands at 146 k-points) to 27 s (bands at 360 k-points) on 16 vCPUs (AMD EPYC), summing to 1.8 min.", "BoltzTraP2, band interpolation and Boltzmann transport, 3 runs (7 atoms, 12 bands): from 5 s (146 irreducible k-points) to 9 s (897 irreducible k-points) on 4 vCPUs (AMD EPYC), summing to 20 s.", "Together these used 30 vCPU-minutes."]}}